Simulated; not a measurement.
{"formula": "Ti4Nb2In", "space_group": "C2/m", "property": "magnetic moments under pressure", "method": {"name": "r²SCAN, from cells of slightly less and more volume with the shape and atoms relaxed, at 0 K", "program": "dft", "known_error": "In our tests of r²SCAN on three strongly magnetic metals, the net moment's fall with pressure was within 12% of the measured one in two of them, but three times too small in YFe₂, and in 29 crystals whose d ln m/d ln V was 1 or more, another meta-GGA found no magnetic order in half, and typically differed by a factor of two in the rest."}, "notes": ["The remaining notes are on the crystal's structure and ground state.", "r²SCAN can give a metal moments that are too large, or that the real one lacks, and can choose the wrong order."], "values": {"log_moment_slope_with_log_volume": 1.49, "hydrostatic_bulk_modulus_GPa": 115}, "structure": {"cell": {"a": 19.418, "b": 4.678, "c": 2.866, "beta": 101.49}, "sites": [["Ti", "4i", 0.1475, 0, 0.8708], ["Ti", "4i", 0.4256, 0, 0.5167], ["Nb", "4i", 0.2857, 0, 0.6877], ["In", "2a", 0, 0, 0]], "relaxed_in": "r²SCAN", "starting_structure": "a calculated one from the Alexandria database"}, "ground_state": {"method": "r²SCAN", "program": "dft", "energy_above_hull_meV_per_atom": 48, "magnetic_order": "ferromagnetic"}, "notes_on_the_results": {"notes": ["With 2% less and more volume (steps of 0.02 in ln V), and the shape and atoms relaxed, in the same magnetic order, the pressure changes by +2.40 and −2.21 GPa, which is a bulk modulus of 115 GPa. Each 1% of volume changes a by 0.35%, b by 0.28% and c by 0.37%, and the angles too.", "The integral of the spin density's size, which is 0.78 μB per atom, changes by −2.94% when squeezed and by +3.01% when stretched, so d ln m/d ln V is 1.49. The net moment changes by −0.093 and +0.088 μB per formula unit."]}, "run_times": {"this_property": ["r²SCAN relaxation in a fixed cell, 9 runs (7 atoms, 768 k-points, spin-polarised): from 36 s (2 steps) to 74 s (4 steps) on 16 vCPUs (Intel Xeon), summing to 7.9 min."]}}